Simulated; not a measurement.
{"formula": "Ag2CuSbTe4", "space_group": "I-42m", "property": "plasma frequency and Fermi velocity", "method": {"name": "r²SCAN+rVV10", "program": "The DFT code and BoltzTraP2 26.3.1", "known_error": "In our tests on 28 metals, its plasma frequencies missed the measured ones by 13% in the median and were mostly too high, most of all in the magnets Fe and FeSn, at 1.7 and 2.6 times the measured."}, "notes": ["BoltzTraP2 interpolated the bands from 528 irreducible k-points. The sums over the Fermi surface are at 300 K, without spin–orbit coupling. The plasma frequency is Drude's, unscreened. All electrons are taken to have one mean free path λ, which isn't calculated. Correlations that make electrons heavier are left out."], "structure": {"cell": {"a": 6.198, "c": 12.793}, "sites": [["Ag", "4d", 0, 0.5, 0.25], ["Cu", "2a", 0, 0, 0], ["Sb", "2b", 0, 0, 0.5], ["Te", "8i", 0.2304, 0.2304, 0.1226]], "relaxed_in": "r²SCAN+rVV10", "starting_structure": "a calculated one from the Alexandria database"}, "values": {"plasma_frequency_eV": 2.09, "rms_fermi_velocity_1e5_m_per_s": 4.08, "resistivity_times_mean_free_path_1e-16_ohm_m2": 47.8, "lowest_plasma_frequency_eV": 1.71, "highest_plasma_frequency_eV": 2.25, "resistivity_times_mean_free_path_along_best_axis_1e-16_ohm_m2": 41.2, "resistivity_times_mean_free_path_along_worst_axis_1e-16_ohm_m2": 70.1}, "ground_state": {"method": "r²SCAN+rVV10", "program": "dft", "energy_above_hull_meV_per_atom": 78, "magnetic_order": "none"}, "notes_on_the_results": {"notes": ["The plasma frequency is 2.25 eV in the ab plane and 1.71 along c, with a root mean square of 2.09.", "The resistivity times λ is 41.2 × 10⁻¹⁶ Ω m² in the ab plane and 70.1 along c, with a harmonic mean of 47.8."]}, "run_times": {"this_property": ["r²SCAN+rVV10 single point with band energies (8 atoms, 200 k-points, bands at 38 k-points): 26 s on 4 vCPUs (AMD EPYC).", "r²SCAN+rVV10 single point with band energies, 6 runs (8 atoms, 200 k-points): from 14 s (bands at 89 k-points) to 35 s (bands at 528 k-points) on 16 vCPUs (AMD EPYC), summing to 2.5 min.", "BoltzTraP2, band interpolation and Boltzmann transport, 4 runs (8 atoms, 4 bands): from 3 s (38 irreducible k-points) to 5 s (528 irreducible k-points) on 4 vCPUs (AMD EPYC), summing to 14 s.", "Together these used 43 vCPU-minutes."]}}